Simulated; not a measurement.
{"formula": "Zn2SnSiP4", "space_group": "I-4", "property": "infrared spectrum", "method": {"name": "r²SCAN, from the harmonic vibrations at Γ and the Born charges", "program": "dft", "known_error": "In our tests of r²SCAN on 200 measured infrared and Raman lines of 41 crystals, half of the frequencies were within 1.6% and nine in ten within 7%, soft ones worst, but no intensity was compared with a measurement."}, "notes": ["By symmetry, the optical modes are 3A, seen in Raman spectra alone; and 6B + 6E, seen in both Raman and infrared spectra.", "Only a few kinds of bond are examined in naming a mode's motion, so it may also stretch others.", "The lines are at their harmonic, transverse frequencies. Stability away from Γ wasn't calculated. Intensities are areas, averaged over directions and for a mole of the formula as it's written. A relative one has the largest as 100, and is null where symmetry forbids the line. Brackets give the direction of the field that is absorbed. Only the main shares of the kinetic energy are given.", "The values leave out spin–orbit coupling.", "The remaining notes are on the crystal's structure and ground state.", "The gap in r²SCAN is typically 20 to 30% too narrow, by our tests."], "structure": {"cell": {"a": 5.512, "c": 10.9}, "sites": [["Zn", "2a", 0, 0, 0], ["Zn", "2c", 0, 0.5, 0.25], ["Sn", "2b", 0, 0, 0.5], ["Si", "2d", 0, 0.5, 0.75], ["P", "8g", 0.2284, 0.2482, 0.8667]], "relaxed_in": "r²SCAN", "starting_structure": "a calculated one from the Open Quantum Materials Database"}, "values": {"infrared_active_lines": 12, "strongest_line_cm-1": 459, "its_intensity_km_per_mol": 923, "total_intensity_km_per_mol": 2559, "highest_polar_longitudinal_frequency_cm-1": 475, "lines": [{"frequency_cm-1": 97, "symmetry": "E (⊥ c)", "relative_intensity": 0, "raman_active": true, "kinetic_energy": "Zn 58%, Sn 20%, P 19%"}, {"frequency_cm-1": 109, "symmetry": "B (∥ c)", "relative_intensity": 0, "raman_active": true, "kinetic_energy": "Zn 46%, Sn 42%"}, {"frequency_cm-1": 133, "symmetry": "B (∥ c)", "relative_intensity": 0, "raman_active": true, "kinetic_energy": "Zn 76%"}, {"frequency_cm-1": 139, "symmetry": "E (⊥ c)", "relative_intensity": 0, "raman_active": true, "kinetic_energy": "Zn 47%, Sn 31%, P 15%"}, {"frequency_cm-1": 221, "symmetry": "E (⊥ c)", "relative_intensity": 23, "raman_active": true, "kinetic_energy": "Zn 42%, P 29%, Si 23%", "motion": "stretches Zn–P"}, {"frequency_cm-1": 265, "symmetry": "B (∥ c)", "relative_intensity": 13, "raman_active": true, "kinetic_energy": "P 30%, Zn 27%, Si 23%"}, {"frequency_cm-1": 312, "symmetry": "A", "relative_intensity": null, "raman_active": true, "kinetic_energy": "P 100%", "motion": "stretches Zn–P"}, {"frequency_cm-1": 317, "symmetry": "E (⊥ c)", "relative_intensity": 13, "raman_active": true, "kinetic_energy": "P 82%, Zn 16%", "motion": "stretches Zn–P"}, {"frequency_cm-1": 320, "symmetry": "A", "relative_intensity": null, "raman_active": true, "kinetic_energy": "P 100%"}, {"frequency_cm-1": 328, "symmetry": "B (∥ c)", "relative_intensity": 30, "raman_active": true, "kinetic_energy": "P 82%", "motion": "stretches Zn–P"}, {"frequency_cm-1": 344, "symmetry": "E (⊥ c)", "relative_intensity": 48, "raman_active": true, "kinetic_energy": "P 83%"}, {"frequency_cm-1": 364, "symmetry": "A", "relative_intensity": null, "raman_active": true, "kinetic_energy": "P 100%"}, {"frequency_cm-1": 378, "symmetry": "B (∥ c)", "relative_intensity": 0, "raman_active": true, "kinetic_energy": "P 89%", "motion": "stretches Zn–P"}, {"frequency_cm-1": 457, "symmetry": "B (∥ c)", "relative_intensity": 48, "raman_active": true, "kinetic_energy": "Si 55%, P 45%", "motion": "stretches Si–P"}, {"frequency_cm-1": 459, "symmetry": "E (⊥ c)", "relative_intensity": 100, "raman_active": true, "kinetic_energy": "Si 59%, P 41%", "motion": "stretches Si–P"}]}, "ground_state": {"method": "r²SCAN", "program": "dft", "energy_above_hull_meV_per_atom": 9, "magnetic_order": "none"}, "notes_on_the_results": {"notes": ["The Born charges, as means over directions and each element's atoms, are 1.71 for Zn, 2.59 for Sn, 2.19 for Si and −2.05 for P."]}, "run_times": {"this_property": ["r²SCAN DFPT Γ-point phonons, permittivity and Born charges with their ground state (8 atoms, 5×5×5 k-mesh, further k-points of its own for the field's response): 18 s on 16 vCPUs (AMD EPYC)."]}}